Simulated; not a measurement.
{"material": "ZrO2 with Y on 12.5% of the cation sites, Ge on 6.25% of the cation sites and compensating vacancies on 3.12% of the O sites, stress-free", "wanted": "its permittivity, stiffness and piezoelectric constants", "series": ["Fluorite oxides with 4 Y on cation sites, 2 Ge on cation sites and 2 anion vacancies, in a cell of 32 formula units, stress-free: the host changes", "ZrO2 with 4 X on cation sites, 2 Ge on cation sites and 2 anion vacancies, in a cell of 32 formula units, stress-free: the element X changes", "ZrO2 with 4 Y on cation sites, 2 X on cation sites and 2 anion vacancies, in a cell of 32 formula units, stress-free: the element X changes", "ZrO2 with 2n Y on cation sites, n Ge on cation sites and n anion vacancies, in a cell of 32 formula units, stress-free: the number n changes"], "method": "Plane-wave PAW DFT in our DFT code, at 0 K, in a neutral periodic cell of 32 formula units, Zr26Y4Ge2O62, with a smooth cutoff centred at 570 eV (510 in HSE06). Structures were searched with the learned potential PET-MAD, and relaxed on the forces of r²SCAN+rVV10. The cations are in one fixed quasi-random arrangement. Vacancies and guest anions are on the lowest sites that a search of each stress-free phase found. The search for the tetragonal phase leans against forms in which Hf and Zr lose their eighth bond, so such a form can lie lower. The cell's edges are relaxed and its angles held, but for the monoclinic one. Values in r²SCAN, PBEsol, LDA and HSE06 are each relaxed again in that functional, on its own lattice. Gaps are between the last filled and the first empty level on four k-points that include Γ, after a search for lower electronic states. Optical permittivities and Born charges are by perturbation theory, on k-points that our DFT code refines. The ions' harmonic response, the stiffness and the Berry phases are by finite differences on the k-point (¼, ¼, ¼), and in HSE06 on those four points.", "definitions": "Permittivities are relative and at fixed strain, stiffnesses are at fixed field, and piezoelectric constants are the proper ones. All are those of one domain, with no part from moving walls, hopping defects or a change of phase. Axes 1, 2 and 3 are x, y and z, which lie along or near each cell's a, b and c. In the polar phase a is the long axis, and c points along the polarisation as counted from the fluorite structure. The tetragonal phase has a cell like the fluorite's, and its fourfold axis is that of its largest shift, which is usually a. d33f is along c, with the plane across it clamped. A mean is a third of the trace. The effective polar frequency is that at which one vibration with all the Born charges' strength would give the ions' part of the permittivity. The shifts are means along axis 3, for a field or a strain along it, and linearity is tested only there. Coordinations are Hoppe's effective ones.", "known_errors": ["Mean errors of r²SCAN+rVV10 against measurements at room temperature, with marks that were set beforehand: monoclinic and polar fluorites' static permittivity, 17% on 4 values (mark 25%); bulk yttria-stabilised zirconia's static permittivity, 21% on 4 values (mark 20%) and 44% on 1 change with doping, which misses; doped tetragonal and cubic films' static permittivity, 41% on 6 values (mark 25%), which misses; yttria-stabilised zirconia's optical permittivity, 9% on 1 value (mark 10%).", "For HfO2 and its alloys alone, the sizes were off by these amounts: static permittivity −31 to +145% (8 values).", "For ZrO2 and its alloys alone, the sizes were off by these amounts: static permittivity −11 to +27% (6 values); optical permittivity +9% (1 value).", "Laboratories differ by up to about half on these permittivities. Stiffnesses, piezoelectric constants, strained films and uncompensated vacancies weren't checked against measurements.", "Against denser k-meshes, in one or two doped cells, the semilocal permittivities, stiffnesses and e33 moved by 0.2% at most, and the shears' e by under 2%, but the one k-point splits tetragonal HfO2's two equal principal values by up to 6%.", "In 16 polar cells VASP, along our DFT code's patterns of shifts, differed on average by 2.9% in the ions' part of ε33, 3.7% in e33 and 0.6% in C33.", "In 3 doped hafnias, the standard deviation between two or three quasi-random arrangements was 0 to 2% in the monoclinic phase's mean static permittivity, 1 to 5% in the polar one's, 18 to 39% in the tetragonal one's and 7 to 43% in e33.", "In 5 doped zirconias, the standard deviation between two or three quasi-random arrangements was 0 to 1% in the monoclinic phase's mean static permittivity, 1 to 10% in the polar one's, 2 to 7% in the tetragonal one's and 3 to 32% in e33."], "doubts": ["Some of these results are doubtful; see the notes after them."], "phases": {"polar orthorhombic (Pca2₁)": {"mean_static_permittivity": {"r²SCAN+rVV10": 32.0, "r²SCAN": 29.7, "PBEsol": 32.9, "LDA": 32.6, "HSE06": 28.4}, "static_permittivity_11_22_33": {"r²SCAN+rVV10": [21.4, 27.1, 47.5], "r²SCAN": [21.8, 27.6, 39.8], "PBEsol": [22.8, 28.9, 47.1], "LDA": [21.5, 27.3, 49.1], "HSE06": [21.2, 26.6, 37.3]}, "mean_optical_permittivity": {"r²SCAN+rVV10": 4.8, "r²SCAN": 4.78, "PBEsol": 5.24, "LDA": 5.23, "HSE06": 4.46}, "e33_C_per_m2": {"r²SCAN+rVV10": -0.65, "r²SCAN": -0.58, "PBEsol": -0.79, "LDA": -1.22, "HSE06": -0.52}, "e31_C_per_m2": {"r²SCAN+rVV10": 1.39, "r²SCAN": 0.16, "PBEsol": 1.07, "LDA": 1.79, "HSE06": -0.14}, "e32_C_per_m2": {"r²SCAN+rVV10": -0.78, "r²SCAN": -0.85, "PBEsol": -0.79, "LDA": -0.68, "HSE06": -0.79}, "e15_C_per_m2": {"r²SCAN+rVV10": 0.16, "r²SCAN": 0.11, "PBEsol": 0.16, "LDA": 0.18, "HSE06": 0.09}, "e24_C_per_m2": {"r²SCAN+rVV10": 0.93, "r²SCAN": 0.89, "PBEsol": 0.97, "LDA": 0.84, "HSE06": 0.8}, "d33_pm_per_V": {"r²SCAN+rVV10": -2.9, "r²SCAN": -1.6, "PBEsol": -3.6, "LDA": -5.4, "HSE06": -1.2}, "d31_pm_per_V": {"r²SCAN+rVV10": 8.2, "r²SCAN": 2.9, "PBEsol": 7.5, "LDA": 9.2, "HSE06": 1.3}, "d32_pm_per_V": {"r²SCAN+rVV10": -3.7, "r²SCAN": -2.6, "PBEsol": -3.5, "LDA": -3.4, "HSE06": -2.0}, "d15_pm_per_V": {"r²SCAN+rVV10": 3.0, "r²SCAN": 2.2, "PBEsol": 3.2, "LDA": 3.3, "HSE06": 1.8}, "d24_pm_per_V": {"r²SCAN+rVV10": 16.6, "r²SCAN": 16.5, "PBEsol": 19.6, "LDA": 14.3, "HSE06": 14.6}, "d33f_pm_per_V": {"r²SCAN+rVV10": -1.88, "r²SCAN": -1.7, "PBEsol": -2.63, "LDA": -3.84, "HSE06": -1.49}, "C11_C22_C33_GPa": {"r²SCAN+rVV10": [301, 366, 354], "r²SCAN": [296, 359, 351], "PBEsol": [293, 351, 338], "LDA": [319, 379, 354], "HSE06": [292, 367, 360]}, "C23_C13_C12_GPa": {"r²SCAN+rVV10": [119, 99, 123], "r²SCAN": [117, 95, 116], "PBEsol": [116, 97, 120], "LDA": [126, 110, 134], "HSE06": [117, 89, 112]}, "C44_C55_C66_GPa": {"r²SCAN+rVV10": [58, 60, 87], "r²SCAN": [56, 57, 84], "PBEsol": [52, 57, 83], "LDA": [60, 61, 82], "HSE06": [58, 56, 84]}, "Hill_bulk_and_shear_moduli_GPa": {"r²SCAN+rVV10": [188, 82], "r²SCAN": [183, 80], "PBEsol": [182, 77], "LDA": [198, 82], "HSE06": [182, 82]}, "gap_eV": {"r²SCAN+rVV10": 4.2, "r²SCAN": 4.22, "PBEsol": 3.66, "LDA": 3.68, "HSE06": 5.37}, "lattice_constants_A": {"r²SCAN+rVV10": [5.256, 5.102, 5.126], "r²SCAN": [5.276, 5.113, 5.14], "PBEsol": [5.243, 5.092, 5.114], "LDA": [5.189, 5.057, 5.074], "HSE06": [5.26, 5.099, 5.126]}, "what_explains_them_in_r²SCAN+rVV10": {"volume_per_cation_site_A3": 34.37, "density_g_per_cm3": 5.835, "by_element": {"Y": {"coordination": 6.9, "bond_A": 2.286, "bader_charge_e": 2.26, "mean_born_charge_e": 4.01, "shift_against_O_pm_per_MV_per_cm": 2.35, "shift_against_O_pm_per_percent_of_strain": -1.42}, "Zr": {"coordination": 6.4, "bond_A": 2.136, "bader_charge_e": 2.68, "mean_born_charge_e": 5.3, "shift_against_O_pm_per_MV_per_cm": 1.88, "shift_against_O_pm_per_percent_of_strain": -0.44}, "Ge": {"coordination": 4.4, "bond_A": 1.826, "bader_charge_e": 2.47, "mean_born_charge_e": 3.92, "shift_against_O_pm_per_MV_per_cm": 1.6, "shift_against_O_pm_per_percent_of_strain": -1.33}, "O": {"coordination": 3.1, "bond_A": 2.11, "bader_charge_e": -1.35, "mean_born_charge_e": -2.61}}, "largest_shear_stress_that_the_held_shape_leaves_GPa": 1.7, "anions'_mean_polar_shift_A": 0.225, "vacancies'_and_guest_anions'_sites": [{"what": "anion vacancy", "bonded_sites": ["Ge", "Zr", "Zr"], "nearest_dopant_A": 2.2, "nearest_vacancy_A": 3.0}, {"what": "anion vacancy", "bonded_sites": ["Ge", "Ge", "Zr"], "nearest_dopant_A": 2.0, "nearest_vacancy_A": 3.0}], "effective_polar_frequency_per_cm": 250, "ions'_part_of_the_permittivity_33": {"linear": 42.7, "between fields of ±1 MV/cm": 41.1}, "with_the_ions_clamped": {"e33_C_per_m2": 0.49, "C33_GPa": 418}, "ions'_part_of_e33_C_per_m2": {"linear": -1.14, "between strains of ±0.5%": -1.14}}}, "tetragonal (P4₂/nmc)": {"mean_static_permittivity": {"r²SCAN+rVV10": 33.8, "r²SCAN": 34.4, "PBEsol": 37.0, "LDA": 33.5, "HSE06": 32.6}, "static_permittivity's_principal_values": {"r²SCAN+rVV10": [27.3, 34.6, 39.6], "r²SCAN": [28.5, 36.3, 38.2], "PBEsol": [29.0, 37.0, 44.9], "LDA": [26.8, 33.5, 40.2], "HSE06": [27.6, 34.5, 35.7]}, "mean_optical_permittivity": {"r²SCAN+rVV10": 4.87, "r²SCAN": 4.85, "PBEsol": 5.32, "LDA": 5.31, "HSE06": 4.52}, "Hill_bulk_and_shear_moduli_GPa": {"r²SCAN+rVV10": [147, 39]}, "gap_eV": {"r²SCAN+rVV10": 4.43, "r²SCAN": 4.43, "PBEsol": 3.94, "LDA": 3.97, "HSE06": 5.62}, "lattice_constants_A": {"r²SCAN+rVV10": [5.131, 5.154, 5.105], "r²SCAN": [5.144, 5.168, 5.118], "PBEsol": [5.118, 5.139, 5.092], "LDA": [5.076, 5.093, 5.052], "HSE06": [5.129, 5.151, 5.103]}, "share_of_Hf_and_Zr_with_eight_bonds_of_those_that_vacancies_allow": {"r²SCAN+rVV10": 0.82, "r²SCAN": 0.77, "PBEsol": 0.82, "LDA": 0.92, "HSE06": 0.72}, "what_explains_them_in_r²SCAN+rVV10": {"volume_per_cation_site_A3": 33.75, "density_g_per_cm3": 5.942, "by_element": {"Y": {"coordination": 7.2, "bond_A": 2.297, "bader_charge_e": 2.25, "mean_born_charge_e": 3.97, "shift_against_O_pm_per_MV_per_cm": 0.79}, "Zr": {"coordination": 6.7, "bond_A": 2.153, "bader_charge_e": 2.69, "mean_born_charge_e": 5.37, "shift_against_O_pm_per_MV_per_cm": 1.32}, "Ge": {"coordination": 4.0, "bond_A": 1.78, "bader_charge_e": 2.5, "mean_born_charge_e": 3.87, "shift_against_O_pm_per_MV_per_cm": 0.85}, "O": {"coordination": 3.2, "bond_A": 2.123, "bader_charge_e": -1.36, "mean_born_charge_e": -2.63}}, "largest_shear_stress_that_the_held_shape_leaves_GPa": 0.8, "anions'_mean_tetragonal_shift_along_a_b_c_A": [0.13, 0.18, 0.02], "vacancies'_and_guest_anions'_sites": [{"what": "anion vacancy", "bonded_sites": ["Zr", "Zr", "Zr", "Zr"], "nearest_dopant_A": 4.2, "nearest_vacancy_A": 5.7}, {"what": "anion vacancy", "bonded_sites": ["Y", "Zr", "Zr", "Zr"], "nearest_dopant_A": 2.1, "nearest_vacancy_A": 5.7}], "effective_polar_frequency_per_cm": 244, "ions'_part_of_the_permittivity_33": {"linear": 30.5, "between fields of ±1 MV/cm": 30.8}}}, "monoclinic (P2₁/c)": {"mean_static_permittivity": {"r²SCAN+rVV10": 18.8, "r²SCAN": 19.2, "PBEsol": 19.5, "LDA": 18.3, "HSE06": 18.6}, "static_permittivity's_principal_values": {"r²SCAN+rVV10": [16.5, 19.2, 20.7], "r²SCAN": [16.8, 19.6, 21.2], "PBEsol": [17.1, 19.9, 21.4], "LDA": [16.2, 18.7, 20.1], "HSE06": [16.4, 19.1, 20.5]}, "mean_optical_permittivity": {"r²SCAN+rVV10": 4.64, "r²SCAN": 4.62, "PBEsol": 5.04, "LDA": 5.03, "HSE06": 4.31}, "Hill_bulk_and_shear_moduli_GPa": {"r²SCAN+rVV10": [188, 79]}, "gap_eV": {"r²SCAN+rVV10": 3.89, "r²SCAN": 3.94, "PBEsol": 3.42, "LDA": 3.38, "HSE06": 5.08}, "lattice_constants_A": {"r²SCAN+rVV10": [5.367, 5.191, 5.149], "r²SCAN": [5.383, 5.204, 5.162], "PBEsol": [5.352, 5.183, 5.152], "LDA": [5.306, 5.144, 5.113], "HSE06": [5.367, 5.195, 5.148]}, "what_explains_them_in_r²SCAN+rVV10": {"angles_deg": [90.0, 90.0, 98.2], "volume_per_cation_site_A3": 35.49, "density_g_per_cm3": 5.65, "by_element": {"Y": {"coordination": 6.4, "bond_A": 2.254, "bader_charge_e": 2.24, "mean_born_charge_e": 3.93, "shift_against_O_pm_per_MV_per_cm": 0.58}, "Zr": {"coordination": 6.3, "bond_A": 2.128, "bader_charge_e": 2.67, "mean_born_charge_e": 5.18, "shift_against_O_pm_per_MV_per_cm": 0.59}, "Ge": {"coordination": 5.7, "bond_A": 1.906, "bader_charge_e": 2.55, "mean_born_charge_e": 4.44, "shift_against_O_pm_per_MV_per_cm": 0.55}, "O": {"coordination": 3.2, "bond_A": 2.118, "bader_charge_e": -1.35, "mean_born_charge_e": -2.57}}, "largest_shear_stress_that_the_held_shape_leaves_GPa": 0.5, "vacancies'_and_guest_anions'_sites": [{"what": "anion vacancy", "bonded_sites": ["Zr", "Zr", "Zr"], "nearest_dopant_A": 3.7, "nearest_vacancy_A": 3.9}, {"what": "anion vacancy", "bonded_sites": ["Y", "Zr", "Zr"], "nearest_dopant_A": 2.0, "nearest_vacancy_A": 3.9}], "effective_polar_frequency_per_cm": 340, "ions'_part_of_the_permittivity_33": {"linear": 14.6, "between fields of ±1 MV/cm": 14.6}}}}, "changes": {"from": "ZrO2, stress-free", "the polar phase's mean static permittivity": {"r²SCAN+rVV10": 7.0, "r²SCAN": 3.9, "PBEsol": 6.5, "LDA": 8.1, "HSE06": 3.6, "methods_agree_on_the_sign": "yes"}, "the polar phase's e33, in C/m²": {"r²SCAN+rVV10": 1.01, "r²SCAN": 0.9, "PBEsol": 0.77, "LDA": 0.56, "HSE06": 0.89, "methods_agree_on_the_sign": "yes"}, "the polar phase's d33 with its plane clamped, in pm/V": {"r²SCAN+rVV10": 2.55, "r²SCAN": 2.2, "PBEsol": 1.66, "LDA": 0.92, "HSE06": 2.07, "methods_agree_on_the_sign": "yes"}, "the tetragonal phase's mean static permittivity": {"r²SCAN+rVV10": -14.9, "r²SCAN": -22.4, "PBEsol": -14.5, "LDA": -6.7, "HSE06": -19.7, "methods_agree_on_the_sign": "yes"}, "the monoclinic phase's mean static permittivity": {"r²SCAN+rVV10": -1.0, "r²SCAN": -0.9, "PBEsol": -1.1, "LDA": -1.2, "HSE06": -0.6, "methods_agree_on_the_sign": "yes"}}, "r²SCAN+rVV10_structure_of_the_polar_phase": {"cell_A": [[10.513, 0.0, 0.0], [0.0, 10.205, 0.0], [0.0, 0.0, 10.251]], "fractional_positions": {"Y": "0.9880 0.9957 0.9981; 0.4940 0.5044 0.4995; 0.5109 0.2568 0.2492; 0.2595 0.4968 0.7513", "Zr": "0.9855 0.9947 0.4999; 0.9999 0.7579 0.7525; 0.0076 0.7593 0.2598; 0.9989 0.4922 0.0063; 0.0071 0.4874 0.4882; 0.0187 0.2549 0.7440; 0.0180 0.2507 0.2466; 0.7641 0.9982 0.7438; 0.7633 0.9967 0.2440; 0.7430 0.7553 0.0029; 0.7244 0.7794 0.4924; 0.7650 0.4887 0.2559; 0.7335 0.2604 0.0046; 0.7369 0.2610 0.4966; 0.4808 0.9894 0.9953; 0.4843 0.9996 0.5033; 0.5126 0.7570 0.2434; 0.4845 0.4945 0.0027; 0.5135 0.2623 0.7519; 0.2619 0.9882 0.7550; 0.2670 0.9889 0.2550; 0.2234 0.7579 0.0039; 0.2319 0.7565 0.5037; 0.2629 0.4948 0.2490; 0.2395 0.2587 0.0015; 0.2461 0.2554 0.4991", "Ge": "0.7688 0.4538 0.7586; 0.5044 0.7524 0.7417", "O": "0.8544 0.8594 0.8707; 0.8783 0.8528 0.6174; 0.8593 0.8673 0.3731; 0.8784 0.8478 0.1271; 0.8264 0.6127 0.7973; 0.9075 0.6081 0.3584; 0.8283 0.5946 0.0777; 0.8664 0.3570 0.8702; 0.8883 0.3904 0.6276; 0.8748 0.3575 0.3758; 0.8876 0.3611 0.1262; 0.9311 0.0927 0.8080; 0.8265 0.1030 0.5754; 0.9357 0.0897 0.3228; 0.8205 0.1036 0.0821; 0.6032 0.8467 0.8521; 0.6416 0.9225 0.6042; 0.6107 0.8897 0.3656; 0.6363 0.8977 0.1093; 0.5966 0.6721 0.6157; 0.6653 0.6486 0.3459; 0.5794 0.6560 0.0747; 0.6262 0.4096 0.8718; 0.6538 0.3962 0.6374; 0.6310 0.3934 0.3764; 0.6365 0.3985 0.1220; 0.6821 0.1575 0.8238; 0.5660 0.1719 0.5696; 0.6861 0.1501 0.3326; 0.5711 0.1576 0.0576; 0.3477 0.8663 0.8892; 0.3989 0.8532 0.6445; 0.3606 0.8520 0.3853; 0.3854 0.8579 0.1300; 0.4380 0.6176 0.8270; 0.3229 0.6078 0.5788; 0.4194 0.6016 0.3103; 0.3196 0.5970 0.0665; 0.3771 0.3596 0.8782; 0.3881 0.3518 0.6263; 0.3602 0.3664 0.3749; 0.3780 0.3663 0.1216; 0.4343 0.0899 0.8200; 0.3168 0.0820 0.5764; 0.4277 0.0818 0.3316; 0.3255 0.0930 0.0787; 0.1119 0.8792 0.8685; 0.1299 0.8843 0.6282; 0.1112 0.8891 0.3773; 0.1356 0.8836 0.1317; 0.1141 0.6309 0.8677; 0.0581 0.6426 0.6009; 0.1589 0.6391 0.3563; 0.0734 0.6427 0.1128; 0.1097 0.3778 0.8770; 0.1389 0.3831 0.6156; 0.1192 0.3846 0.3663; 0.1360 0.3965 0.1203; 0.1816 0.1516 0.8277; 0.0732 0.1548 0.5715; 0.1847 0.1530 0.3262; 0.0806 0.1641 0.0803"}}, "notes_on_the_results": {"doubts": ["In r²SCAN+rVV10, r²SCAN, LDA and HSE06 the polar cell lies 25 to 29% of the way from the pure phase to the tetragonal phase, so its piezoelectric constants can be far from an undistorted one's.", "The methods disagree widely on the polar phase's e33, in C/m²: from -1.22 to -0.52.", "In r²SCAN and HSE06 the tetragonal cell has distorted with the cell's own period, and only 72 to 77% of the Hf and Zr that could have eight bonds keep them. That can halve its permittivity."]}, "run_times": ["one phase's search with PET-MAD, and its r²SCAN+rVV10 relaxations in our DFT code, 6 runs (94 atoms): 1,391 to 5,049 s each on 8 vCPUs (AMD EPYC, Intel Xeon).", "r²SCAN+rVV10 relaxations and responses to fields and strains, for 3 phases, in our DFT code (94 atoms): 5,661 s on 16 vCPUs (Intel Xeon).", "the phases relaxed again in r²SCAN, in our DFT code, with steps from PET-MAD (94 atoms): 209 s on 8 vCPUs (Intel Xeon).", "r²SCAN relaxations and responses to fields and strains, for 3 phases, in our DFT code (94 atoms): 3,997 s on 16 vCPUs (Intel Xeon).", "the phases relaxed again in PBEsol, in our DFT code, with steps from PET-MAD (94 atoms): 189 s on 8 vCPUs (Intel Xeon).", "PBEsol relaxations and responses to fields and strains, for 3 phases, in our DFT code (94 atoms): 844 s on 16 vCPUs (AMD EPYC).", "the phases relaxed again in LDA, in our DFT code, with steps from PET-MAD (94 atoms): 176 s on 8 vCPUs (Intel Xeon).", "LDA relaxations and responses to fields and strains, for 3 phases, in our DFT code (94 atoms): 860 s on 16 vCPUs (AMD EPYC).", "HSE06 relaxations and responses to fields and strains, for 3 phases, in our DFT code (94 atoms): 358 s on one H100."]}